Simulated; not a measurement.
{"formula": "ZnSnP2", "space_group": "I-42d", "property": "phonon spectrum", "method": {"name": "harmonic phonons by finite displacements in r²SCAN", "program": "The DFT code for the forces and phonopy 4.13 for the interpolation, with our own scripts for the force constants and sums", "known_error": "In our tests of r²SCAN on insulators without moments, the highest optical frequency at Γ, without any longitudinal shift, was typically 1.3% from the measured one (91 crystals) and the entropy at 298 K 1.2% (62), with nine in ten within about 6 and 4%, but one soft polar mode was 30% too low."}, "notes": ["The force constants are from frozen waves at 4 distinct wavevectors, on a superlattice that is at least 11 Å across.", "The LO–TO splitting is from Born charges and ε∞ found by perturbation theory with r²SCAN.", "The optical frequencies at Γ are without the shift of the longitudinal modes.", "The sums over the modes are given whether or not the crystal survives to each temperature, and leave out anharmonicity and thermal expansion.", "An instability between the calculated wavevectors could be missed, as could a weak one to a uniform strain.", "The Debye temperature is that of a Debye spectrum with the same mean frequency, and can lie far from the usual one, which rests on the sound waves.", "The dispersion's lines are in the reciprocal axes of the conventional cell, and run from Γ up to the wave that doubles the primitive cell. A point with * is interpolated, which is least sure for the lowest branches, and can make a real mode imaginary. At ζ = 0 the longitudinal modes have their shift for that direction.", "Wavevectors q are in the reciprocal axes of the conventional cell.", "The values leave out spin–orbit coupling.", "The remaining notes are on the crystal's structure and ground state.", "The gap in r²SCAN is typically 20 to 30% too narrow, by our tests."], "structure": {"cell": {"a": 5.65, "c": 11.325}, "sites": [["Zn", "4a", 0, 0, 0], ["Sn", "4b", 0, 0, 0.5], ["P", "8d", 0.2283, 0.25, 0.125]], "relaxed_in": "r²SCAN", "starting_structure": "a calculated one from the Materials Project"}, "values": {"has_imaginary_modes": false, "highest_frequency_cm-1": 360, "optical_frequencies_at_gamma_cm-1": [86, 86, 102, 106, 118, 118, 174, 174, 202, 302, 305, 310, 310, 315, 324, 324, 335, 335, 337, 353, 356], "highest_longitudinal_frequency_at_gamma_cm-1": 360, "frequencies_at_zone_boundary_cm-1": {"q = (1/2, 1/2, 0)": [65, 65, 67, 67, 81, 81, 108, 108, 158, 158, 187, 187, 304, 304, 311, 311, 326, 326, 329, 329, 341, 341, 352, 352], "q = (1/2, 0, 1/2)": [71, 81, 85, 90, 92, 95, 116, 118, 135, 149, 170, 173, 300, 308, 313, 314, 314, 321, 329, 329, 350, 352, 354, 356], "q = (0, 0, 1)": [71, 71, 75, 75, 88, 88, 88, 88, 138, 138, 198, 198, 309, 309, 321, 321, 325, 325, 333, 333, 336, 336, 349, 349]}, "dispersion_cm-1": {"(ζ, 0, 0)": {"ζ = 0": [0, 0, 0, 86, 86, 102, 106, 118, 118, 174, 175, 202, 302, 305, 310, 315, 317, 324, 332, 335, 337, 351, 353, 356], "ζ = 1/4*": [42, 51, 67, 89, 95, 96, 102, 116, 117, 171, 172, 192, 300, 307, 310, 314, 316, 319, 330, 331, 349, 350, 355, 357], "ζ = 1/2*": [72, 79, 82, 83, 96, 107, 107, 119, 131, 158, 161, 178, 298, 310, 312, 316, 316, 320, 329, 330, 347, 353, 353, 358], "ζ = 3/4*": [76, 79, 80, 89, 89, 91, 93, 101, 142, 143, 181, 190, 304, 311, 317, 319, 320, 324, 327, 331, 342, 349, 349, 351], "ζ = 1": [71, 71, 75, 75, 88, 88, 88, 88, 138, 138, 198, 198, 309, 309, 321, 321, 325, 325, 333, 333, 336, 336, 349, 349]}, "(ζ, ζ, 0)": {"ζ = 0": [0, 0, 0, 86, 86, 102, 106, 118, 118, 174, 175, 202, 302, 305, 310, 315, 317, 324, 332, 335, 337, 351, 353, 356], "ζ = 1/8*": [27, 34, 53, 86, 95, 97, 100, 117, 117, 174, 174, 197, 302, 306, 309, 312, 319, 320, 332, 332, 345, 348, 354, 358], "ζ = 1/4*": [49, 67, 82, 87, 90, 95, 104, 110, 113, 176, 177, 185, 299, 306, 310, 313, 318, 321, 330, 332, 345, 350, 355, 357], "ζ = 3/8*": [63, 70, 75, 81, 82, 87, 94, 115, 135, 173, 183, 184, 299, 306, 310, 314, 322, 323, 328, 331, 344, 345, 351, 356], "ζ = 1/2": [65, 65, 67, 67, 81, 81, 108, 108, 158, 158, 187, 187, 304, 304, 311, 311, 326, 326, 329, 329, 341, 341, 352, 352]}, "(0, 0, ζ)": {"ζ = 0": [0, 0, 0, 86, 86, 103, 106, 118, 118, 174, 174, 202, 302, 305, 310, 310, 324, 324, 335, 335, 337, 343, 353, 360], "ζ = 1/4*": [22, 22, 37, 86, 86, 101, 103, 112, 112, 179, 179, 198, 304, 307, 310, 310, 324, 324, 335, 335, 338, 342, 352, 359], "ζ = 1/2*": [43, 43, 73, 85, 85, 97, 98, 102, 102, 184, 188, 188, 308, 309, 309, 312, 325, 325, 334, 334, 340, 340, 350, 356], "ζ = 3/4*": [60, 60, 81, 81, 90, 91, 92, 92, 109, 164, 195, 195, 309, 309, 315, 319, 325, 325, 334, 334, 336, 340, 347, 352], "ζ = 1": [71, 71, 75, 75, 88, 88, 88, 88, 138, 138, 198, 198, 309, 309, 321, 321, 325, 325, 333, 333, 336, 336, 349, 349]}}, "density_of_states": {"bin_width_cm-1": 20, "percent_of_modes": [0, 0, 2, 8, 16, 8, 1, 2, 9, 3, 0, 0, 0, 0, 1, 18, 15, 17]}, "mean_frequency_cm-1": 220, "mean_frequency_by_element_cm-1": {"Zn": 149, "Sn": 139, "P": 296}, "debye_temperature_of_the_mean_frequency_K": 422, "widest_gap_cm-1": 96, "branch_groups": [{"branches": 12, "range_cm-1": [0, 202], "kinetic_energy_percent": {"Zn": 44, "Sn": 43, "P": 14}}, {"branches": 12, "range_cm-1": [298, 360], "kinetic_energy_percent": {"P": 86}}], "zero_point_energy_meV_per_atom": 40.9, "vibrational_free_energy_meV_per_atom": {"50 K": 40, "100 K": 37, "200 K": 21, "298 K": -4, "600 K": -124, "1000 K": -341}, "vibrational_entropy_J_per_K_mol_atoms": {"50 K": 3.1, "100 K": 9.4, "200 K": 20.7, "298 K": 29.2, "600 K": 45.6, "1000 K": 58.1}, "isochoric_heat_capacity_J_per_K_mol_atoms": {"50 K": 6.1, "100 K": 12.5, "200 K": 19.7, "298 K": 22.3, "600 K": 24.2, "1000 K": 24.7}, "isochoric_specific_heat_at_298_K_J_per_g_K": 0.362, "mean_on_site_force_constant_N_per_m": {"Zn": 108, "Sn": 190, "P": 173}, "rms_displacement_along_one_axis_at_298_K_Å": {"Zn": 0.1, "Sn": 0.087, "P": 0.087}, "rms_displacement_along_one_axis_at_0_K_Å": {"Zn": 0.047, "Sn": 0.037, "P": 0.048}, "rms_displacement_by_axis_at_298_K_Å": {"Zn": {"c": 0.1, "perpendicular to c": 0.1}, "Sn": {"c": 0.086, "perpendicular to c": 0.087}, "P": {"c": 0.087, "perpendicular to c": 0.087}}}, "measured": ["Measured: Debye temperature 352 K (chalcopyrite).", "Measured: standard entropy 138.6 J/(mol K).", "Measured: standard entropy 138.6 J/(mol K), or 34.65 J/(K·mol of atoms)."], "ground_state": {"method": "r²SCAN", "program": "dft", "energy_above_hull_meV_per_atom": 0, "magnetic_order": "none"}, "notes_on_the_results": {"notes": ["The zone's boundary is listed only where a wave doubles the cell. The softest mode there has 61% of its kinetic energy on Sn, 20% on P and 18% on Zn. Sn moves furthest."]}, "run_times": {"this_property": ["r²SCAN single point, 9 runs (8 atoms, 128 k-points): 13 to 20 s each on 4 vCPUs (AMD EPYC), summing to 2.7 min.", "r²SCAN single point, 23 runs (16 atoms, 64 k-points): 10 to 15 s each on 16 vCPUs (AMD EPYC), summing to 4.6 min.", "r²SCAN DFPT permittivity and Born charges with their ground state (8 atoms, 147 k-points, 8×8×8 k-mesh for the density and further k-points of its own for the field's response): 27 s on 16 vCPUs (AMD EPYC).", "phonopy, phonon spectrum and thermal properties from given force constants (8 atoms): 2 s on 4 vCPUs (AMD EPYC).", "phonopy, phonon density of states from given force constants (8 atoms): 2 s on 4 vCPUs (AMD EPYC).", "phonopy, phonon dispersion from given force constants (8 atoms): 2 s on 4 vCPUs (AMD EPYC).", "Together these used 92 vCPU-minutes."]}}